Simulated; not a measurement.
{"formula": "Ni9Al2As", "space_group": "P4/mmm", "property": "altermagnetism and spin splitting", "method": {"name": "r²SCAN", "program": "dft", "known_error": "Its classing of a given order agreed with a second analysis for all 137 antiferromagnets in our tests, so it is as sure as the calculated order and structure."}, "caution": "The crystal's structure or ground state is in some doubt; see the notes after the results.", "structure": {"cell": {"a": 3.523, "c": 10.645}, "sites": [["Ni", "1a", 0, 0, 0], ["Ni", "2e", 0, 0.5, 0.5], ["Ni", "2g", 0, 0, 0.333], ["Ni", "4i", 0, 0.5, 0.1676], ["Al", "2h", 0.5, 0.5, 0.3363], ["As", "1c", 0.5, 0.5, 0]], "relaxed_in": "r²SCAN", "starting_structure": "a calculated one from the Alexandria database"}, "values": {"is_altermagnet": false, "largest_spin_moment_within_a_sphere_μB": 0.35}, "ground_state": {"method": "r²SCAN", "program": "dft", "energy_above_hull_meV_per_atom": 17, "magnetic_order": "antiferromagnetic", "kind_of_order_is_decided_in_this_method": false}, "notes_on_the_results": {"notes": ["In the calculated order, spins are parallel out to 3.54 Å, and opposed in all of the Ni4–Ni4 pairs at 3.57 Å and in none of the Ni3–Ni4 pairs at 4.31 Å. An element's sites are numbered as they come in the structure. The real crystal's pattern can be another.", "It isn't an altermagnet, since a translation takes one spin's atoms to the other's, which makes the two spins' bands the same at every k-point. None of the orders that were searched is one.", "The remaining notes are on the crystal's structure and ground state.", "The magnetic order is undecided, since the lowest states are too close to rank with confidence. DFT often gives a metal weak moments that the real one lacks, so this one's may not be real."]}}